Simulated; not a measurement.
{"formula": "Zn4Ta2O9", "space_group": "Pbcn", "property": "refractive index and optical absorption", "method": {"name": "r²SCAN by independent particles, moved to HSE06's gap, without excitons, local fields, phonons or spin–orbit coupling", "program": "dft", "known_error": "In our tests on 54 crystals with direct gaps over 1.2 eV, it missed the refractive index measured below the gap by 3% on average, while Abbe numbers were about a quarter too high, and absorption near the edge was often only half the measured."}, "notes": ["The onsets share the error of HSE06's gap. In our tests on 35 oxides of early transition metals to which it gave over 4 eV, HSE06's gap was always wider than the measured one, mostly an edge of absorption, by 1.0 eV on average.", "The remaining notes are on the crystal's structure and ground state.", "In a wide-gap oxide of Ti, V, Nb, Ta, Mo or W, the gap in r²SCAN is typically 0 to 15% below the measured edge of absorption, by our tests."], "values": {"refractive_index_at_long_wavelengths": 2.04, "electronic_permittivity": 4.16, "refractive_index_at_589_nm": 2.08, "refractive_index_at_589_nm_by_polarisation": {"along a": 2.09, "along b": 2.11, "along c": 2.04}, "birefringence_at_long_wavelengths": 0.058, "birefringence_at_589_nm": 0.063, "abbe_number": 38, "onset_of_direct_absorption_at_1_per_μm_eV": 5.65, "onset_above_band_gap_eV": 0.61, "onset_of_direct_absorption_at_10_per_μm_eV": 5.89, "direct_absorption_at_589_nm_per_μm": 0, "efficiency_of_an_ideal_solar_cell_0.5_μm_thick_by_direct_absorption_percent": 0.0}, "structure": {"cell": {"a": 8.936, "b": 5.156, "c": 14.336}, "sites": [["Zn", "8d", 0.163, 0.0037, 0.0016], ["Zn", "8d", 0.1647, 0.003, 0.8001], ["Ta", "8d", 0.0191, 0.4988, 0.1422], ["O", "4c", 0, 0.7823, 0.25], ["O", "8d", 0.0069, 0.1702, 0.4147], ["O", "8d", 0.1437, 0.3547, 0.2496], ["O", "8d", 0.1603, 0.3255, 0.9038], ["O", "8d", 0.1675, 0.3413, 0.5733]], "relaxed_in": "r²SCAN", "starting_structure": "a calculated one from the Alexandria database"}, "ground_state": {"method": "r²SCAN", "program": "dft", "energy_above_hull_meV_per_atom": 34, "magnetic_order": "none"}, "notes_on_the_results": {"notes": ["Every transition is moved up by 1.23 eV, which makes the least direct gap 5.19 eV, as in HSE06. The band gap in HSE06 is 5.03 eV, and without phonons nothing is absorbed between the two.", "The transition across r²SCAN's least direct gap, at Γ, is weak: its Kane energy 2|p|²/m is 0.15 eV, as a mean over polarisations (0.00 along a, 0.45 along b and 0.00 along c). The first transition at that point whose mean Kane energy is 1 eV or more lies 0.46 eV higher.", "Direct absorption that is under 1 per μm, but can still matter in a thick piece, begins at the least direct gap of 5.19 eV.", "Some polarisation reaches 1 per μm at 5.62 eV, and at 5.76 eV all of them do, a spread of 0.14 eV. By axis, it is first reached at 5.63 eV along a, 5.63 eV along b and 5.76 eV along c.", "Up to 12 eV, the mean ε₂, smoothed by 0.1 eV, has peaks of 5.6 at 7.7 eV and 4.2 at 10.0 eV."]}, "run_times": {"this_property": ["HSE06 single point with band energies (60 atoms, 18 k-points, bands at 6 k-points): 76 s on 32 vCPUs (Intel Xeon).", "r²SCAN single point with independent-particle optics (60 atoms, 24 k-points, 450 bands, k·p interpolation between the k-points): 2.4 min on 16 vCPUs (Intel Xeon).", "r²SCAN single point with independent-particle optics (60 atoms, 24 k-points, 1 k-point for the optics, 134 empty bands): 62 s on 16 vCPUs (Intel Xeon).", "Together these used 95 vCPU-minutes."]}}